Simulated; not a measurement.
{"formula": "MgCo2(PO4)2F2", "space_group": "P-1", "property": "band gap and magnetic moments under pressure", "method": {"name": "r²SCAN+U (U = 2.3 eV on Co), from cells of slightly less and more volume with the shape and atoms relaxed, at 0 K", "program": "dft", "known_error": "In our tests of r²SCAN on nine mostly stiff crystals without moments, the gap's dE/d ln V was on average 1.0 eV from the measured one and its dE/dP 7 meV per GPa, though a soft crystal's error per GPa can be many times that, and those tests say nothing of a magnet's slopes."}, "notes": ["The remaining notes are on the crystal's structure and ground state.", "In our tests on oxides, the gap in r²SCAN with a U missed measured ones by 0.5 eV on average, and was about as often too wide as too narrow.", "r²SCAN+U can choose the wrong magnetic order, or give one to a crystal that really has none."], "caution": "Some of these results are doubtful; see the notes after them.", "values": {"gap_slope_with_pressure_meV_per_GPa": null, "gap_slope_with_log_volume_eV": null, "least_direct_gap_slope_with_log_volume_eV": null, "log_moment_slope_with_log_volume": 0.0, "hydrostatic_bulk_modulus_GPa": 92.1}, "structure": {"cell": {"a": 5.094, "b": 5.324, "c": 7.232, "alpha": 110.72, "beta": 108.3, "gamma": 92.15}, "sites": [["Mg", "1a", 0, 0, 0], ["Co", "1c", 0, 0.5, 0], ["Co", "1f", 0.5, 0, 0.5], ["P", "2i", 0.384, 0.5895, 0.7406], ["O", "2i", 0.1777, 0.6695, 0.8643], ["O", "2i", 0.3138, 0.3112, 0.0918], ["O", "2i", 0.3326, 0.2782, 0.6393], ["O", "2i", 0.3361, 0.7322, 0.5897], ["F", "2i", 0.1468, 0.8692, 0.2336]], "relaxed_in": "r²SCAN+U (U = 2.3 eV on Co)", "starting_structure": "a calculated one from the Materials Project"}, "ground_state": {"method": "r²SCAN+U", "program": "dft", "energy_above_hull_meV_per_atom": 77, "band_gap_eV": 1.19, "magnetic_order": "antiferromagnetic", "kind_of_order_is_decided_in_this_method": false}, "notes_on_the_results": {"notes": ["With 2% less and more volume (steps of 0.02 in ln V), and the shape and atoms relaxed, in the same magnetic order, the pressure changes by +1.92 and −1.76 GPa, which is a bulk modulus of 92.1 GPa. Each 1% of volume changes a by 0.29%, b by 0.25% and c by 0.40%, and the angles too.", "The r²SCAN+U gap changes by +24 meV when squeezed and by −40 meV when stretched. Those make no single slope. The squeezed side alone gives a dE/d ln V of −1.19 eV and the stretched side −2.01, and neither counts as a result.", "The least direct gap changes by +20 meV when squeezed and by −39 meV when stretched. Those make no single slope. The squeezed side alone gives a dE/d ln V of −1.01 eV and the stretched side −1.97, and neither counts as a result.", "The integral of the spin density's size, which is 0.51 μB per atom, changes by 0.00% when squeezed and by −0.01% when stretched, so d ln m/d ln V is 0.00.", "The remaining notes are on the crystal's structure and ground state.", "Learned potentials relaxed some other structures of this formula and put them higher, and DFT didn't calculate them, so one may still be lower."]}, "run_times": {"this_property": ["r²SCAN+U relaxation in a fixed cell, 9 runs (30 atoms, 120 k-points, spin-polarised): from 31 s (2 steps) to 2.1 min (6 steps) on 16 vCPUs, summing to 14 min.", "r²SCAN+U single point with band energies, 3 runs (30 atoms, 120 k-points, bands at 78 k-points, spin-polarised): 46 to 56 s each on 16 vCPUs, summing to 2.6 min.", "Together these used 4.3 vCPU-hours."]}}